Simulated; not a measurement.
{"formula": "LiBr", "space_group": "Fm-3m", "property": "relaxed structure and ground state", "method": {"name": "r²SCAN", "program": "VASP 6.6.1", "in_general": "The crystal is relaxed with density functional theory in VASP, a plane-wave PAW code, using r²SCAN, a meta-GGA functional, with spin. DFT starts from a learned potential's guess (PET-MAD or PET-OMat) where that lies near the starting structure, and from the starting structure too where the guess goes far. A few collinear magnetic orders are tried wherever a moment survives, and the relaxation keeps the starting symmetry unless such an order lowers it. All this is at 0 K, for perfectly ordered crystals, without zero-point energy, spin–orbit coupling, a Hubbard U or long-range dispersion forces. VASP gives the energies, forces and stresses, and our own optimiser moves the atoms and the cell, with the stress corrected for the finite cutoff."}, "values": {"volume_Å3_per_atom": 20.57, "density_g_per_cm3": 3.5, "formation_energy_eV_per_atom": -1.742, "cohesive_energy_eV_per_atom": 3.19, "band_gap_eV": 5.88, "least_direct_gap_eV": 5.88, "magnetic_order": "none"}, "structure": {"cell": {"a": 5.48}, "sites": [["Li", "4a", 0, 0, 0], ["Br", "4b", 0.5, 0.5, 0.5]], "relaxed_in": "r²SCAN", "starting_structure": "a measured one from the Crystallography Open Database", "before_relaxation": {"space_group": "Fm-3m", "cell": {"a": 5.501}, "sites": [["Li", "4a", 0, 0, 0], ["Br", "4b", 0.5, 0.5, 0.5]]}}, "measured": ["Measured at an unlisted temperature: a = 5.501 Å (Wyckoff, Crystal Structures, volume 1, 1963; COD 9008664). The relaxed volume is 1.1% smaller."], "notes_on_the_results": {"notes": ["Relaxed LiBr: space group Fm-3m, 2 atoms in the primitive cell, 20.57 Å³ per atom, 3.50 g/cm³", "Neighbours: Li has 6 Br at 2.74 Å [LiBr₆ octahedron]. Br has 6 Li at 2.74 Å. The shortest Li–Li distance is 3.88 Å.", "Formation energy: −1.742 eV per atom, from bcc Li (space group Im-3m) and solid Br₂ (space group Cmce).", "Cohesive energy: 3.19 eV per atom, from free atoms. The elements' own are Li 1.58, Br 1.32. These all leave out spin–orbit coupling, which usually lowers a free atom's energy more than a bound one's, and so would probably lower the crystal's cohesive energy by up to about 0.08 eV per atom.", "Magnetism: no moments survive from a start with parallel spins.", "Band gap (r²SCAN): 5.88 eV, direct, at Γ."]}, "run_times": {"this_calculation": ["VASP, r²SCAN single point, 2 runs (2 atoms): 16 s (5×5×5 k-mesh, spin-polarised, light settings) and 18 s (8×8×8 k-mesh) on 4 vCPUs (AMD EPYC).", "The learned potential PET-OMat, finite-difference Hessian to precondition DFT's relaxation (2 atoms): 10 s on 4 vCPUs (AMD EPYC).", "VASP, r²SCAN relaxation (2 atoms, 5×5×5 k-mesh, 3 steps): 39 s on 4 vCPUs (AMD EPYC).", "VASP, r²SCAN single point with band energies (2 atoms, 6×6×6 k-mesh, bands at 77 k-points): 31 s on 4 vCPUs (AMD EPYC).", "Together these used 7.6 vCPU-minutes."]}}